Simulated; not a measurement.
{"formula": "Pd4Cu3Au", "space_group": "Pmma", "property": "plasma frequency and Fermi velocity", "method": {"name": "r²SCAN", "program": "The DFT code and BoltzTraP2 26.3.1", "known_error": "In our tests on 28 metals, its plasma frequencies missed the measured ones by 13% in the median and were mostly too high, most of all in the magnets Fe and FeSn, at 1.7 and 2.6 times the measured."}, "notes": ["BoltzTraP2 interpolated the bands from 7480 irreducible k-points. The sums over the Fermi surface are at 300 K, without spin–orbit coupling. The plasma frequency is Drude's, unscreened. All electrons are taken to have one mean free path λ, which isn't calculated. Correlations that make electrons heavier are left out."], "structure": {"cell": {"a": 8.825, "b": 5.609, "c": 4.56}, "sites": [["Pd", "4g", 0, 0.2405, 0], ["Pd", "4k", 0.25, 0.2421, 0.3682], ["Cu", "2c", 0, 0, 0.5], ["Cu", "2e", 0.25, 0, 0.8627], ["Cu", "2f", 0.25, 0.5, 0.869], ["Au", "2d", 0, 0.5, 0.5]], "relaxed_in": "r²SCAN", "starting_structure": "a calculated one from the Alexandria database"}, "values": {"plasma_frequency_eV": 4.83, "rms_fermi_velocity_1e5_m_per_s": 4.95, "resistivity_times_mean_free_path_1e-16_ohm_m2": 12.3, "lowest_plasma_frequency_eV": 4.27, "highest_plasma_frequency_eV": 5.33, "resistivity_times_mean_free_path_along_best_axis_1e-16_ohm_m2": 8.92, "resistivity_times_mean_free_path_along_worst_axis_1e-16_ohm_m2": 15.7}, "ground_state": {"method": "r²SCAN", "program": "dft", "energy_above_hull_meV_per_atom": 36, "magnetic_order": "none"}, "notes_on_the_results": {"notes": ["The plasma frequency is 5.33 eV along b, 4.82 along c and 4.27 along a, with a root mean square of 4.83. On their own k-mesh, these sums have 0.51 states per eV and atom at the Fermi level.", "The resistivity times λ is 8.92 × 10⁻¹⁶ Ω m² along b, 14.6 along c and 15.7 along a, with a harmonic mean of 12.3."]}, "run_times": {"this_property": ["r²SCAN single point with band energies, 30 runs (16 atoms, 180 k-points): from 8 s (bands at 69 k-points) to 1.9 min (bands at 540 k-points) on 16 vCPUs, summing to 24 min.", "BoltzTraP2, band interpolation and Boltzmann transport, 5 runs (16 atoms, 15 bands): from 12 s (69 irreducible k-points) to 52 s (2,760 irreducible k-points) on 4 vCPUs, summing to 1.9 min.", "BoltzTraP2, band interpolation and Boltzmann transport (16 atoms, 15 bands, 7,480 irreducible k-points): 3.2 min on 32 vCPUs (AMD EPYC).", "Together these used 8.2 vCPU-hours."]}}